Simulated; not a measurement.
{"title": "Later ligand exchange, on amorphous SiO₂ with 4.1 OH per nm²: first Ge(OEt)₄ binds at O–H and loses OEt as EtOH; and in this step the grafted group loses OEt as EtOH to another O–H", "sort": "later ligand exchange", "process": "Steps of this sort occur in a precursor's half-cycle of atomic layer deposition. These molecules and this surface are one of many combinations that were calculated for comparison, and need not be a working process.", "equation": "O–H* + O–Ge(OEt)₃* → (O)₂Ge(OEt)₂* + EtOH", "notation": "A star marks what is bound to the surface. The atoms before a grafted atom count the surface's hydrogens that its ligands have taken, and it may be bonded to more. OEt is ethoxo.", "surface": "amorphous SiO₂ with 4.1 OH per nm², carrying the product of O–H* + Ge(OEt)₄ → O–Ge(OEt)₃* + EtOH. Its Ge atom is bonded to one O of the face's own", "molecules": ["Ge(OEt)₄, tetraethoxygermane", "EtOH, ethanol"], "series": [{"series": "on amorphous SiO₂ with 4.1 OH per nm²: first M(OEt)₄ binds at O–H and loses OEt as EtOH; and in this step the grafted group loses OEt as EtOH to another O–H", "what_changes": "the central atom M", "here": "Ge"}, {"series": "on amorphous SiO₂ with 4.1 OH per nm²: first GeL₄ binds at O–H and loses L as HL; and in this step the grafted group loses L as HL to another O–H", "what_changes": "the ligand L", "here": "OEt"}], "method": {"slab": "The slab was cut from a glass that the learned potential PET-MAD-S 1.6 quenched from the melt, and that r²SCAN+rVV10 relaxed to zero stress. Its lower part is held, and the cut bonds there are capped with H or OH. That potential chose which silanols to condense, and annealed the top, and r²SCAN+rVV10 then chose among several forms. This is one patch of 1.5 nm² of one glass, whose sites differ from each other and from other patches'. It has strained small rings, and hollows about 5 Å deep. The first exchange was kept to silanols with another Si's within 3.2 Å, so that a second is in reach. For this record DFT relaxed all but the 34 held atoms of the slab's 125 (GeSi₂₉C₆H₂₆O₆₃), in a periodic cell of 12.05 by 12.04 Å at 91° (1.45 nm²) that is 27.5 Å high. Any DFT that went into making the slab beforehand, as for its lattice constants, was done in our DFT code, another plane-wave PAW code.", "dft": "Plane-wave PAW DFT in VASP 6.6.1, with a cutoff of 500 eV, the Γ point alone, Gaussian smearing of 0.01 eV and a dipole correction. Each gas is one molecule in a box, at the same cutoff. The PAW datasets are VASP's C_GW_new, Ge_d, H_GW, O_GW_new and Si, whose projectors are applied in real space on slabs. Structures were converged on r²SCAN+rVV10's own forces, to 0.03 eV/Å unless a doubt says otherwise, by our optimiser, in which a learned potential only chooses the next point. Each energy is then a single point from a fresh start, with its total moment held at a whole number. Where a closed shell on a slab had orbitals that polarise easily, or a narrow gap, a start with opposed moments was tried too, and a triplet if that won, if the gap was narrow or, in r²SCAN+rVV10, if one atom had filled and empty levels close together. A molecule with a small gap was tried at other total moments. Other methods began from r²SCAN+rVV10's moments, and on a slab kept an open shell's total. The lowest state is given, and that search can miss a lower one. The values in HSE06-D3(BJ), rev-vdW-DF2 and RPBE are such single points on r²SCAN+rVV10's structures, and not those methods' own minima or saddles. RPBE has no dispersion term, so can put a state that dispersion binds, as it does a large adsorbed molecule, far too high. The values on a finer k-mesh are single points on the same structures. Short launches in RPBE start each run, seed its spins, and print the charges of r²SCAN+rVV10's orbitals, which they then hold still. Their energies and forces, of which VASP can warn, aren't used.", "search": "Paths were searched with the potential PET-MAD (PET-MAD-S 1.6, learned from r²SCAN without spin), with D3(BJ) added. From 6 choices of reacting atoms it relaxed 224 poses with the bonds half made, tried to climb from 32 of them to saddles, and drove the bonds from 20 other starts, and found 45 paths, repeats included. A second learned potential made 191 further searches for saddles. The path that is given began as the second potential's proposal. 8 of the lowest paths were then tried in DFT. The record gives one that runs downhill from the gas if there is one, and otherwise the lowest, preferring those without side reactions. Each saddle has a negative curvature in DFT, and was followed down on both sides. A lower path, or another reaction altogether, may exist.", "clusters": "A value “on a cluster” is the slab's in HSE06-D3(BJ), plus the named method's less HSE06-D3(BJ)'s on C2H12GeO5Si, which is cut from each structure around the reacting atoms, with H on its 6 cut bonds. A gas is its own cluster. Those runs are PySCF's, all-electron and scalar-relativistic (X2C), with density fitting and no counterpoise correction. The functionals are in x2c-TZVPPall with added diffuse functions, and the VV10 and rVV10 terms are evaluated on densities that were converged without them. CCSD(T) is on restricted Hartree–Fock orbitals in x2c-TZVPPall, with a frozen core, and without the empty natural orbitals that MP2 and HSE06 hardly fill. MP2 adds those orbitals and the step to x2c-QZVPPall with diffuse functions, without extrapolating. Whatever the cluster leaves out, such as most of a molecule's binding by dispersion, stays the hybrid's. As a test of the cut, the change from r²SCAN+rVV10 to HSE06-D3(BJ) in the reaction energy differs by 0.02 eV between cluster and slab, or 3% of that value. In six other cases, ωB97M-V's values on a cluster lay a mean 0.07 eV (6%) from its values on the whole slab in our DFT code, mostly binding more, and 0.19 eV (25%) for one adsorption.", "zero_point_terms": "They are harmonic, from the vibrations of 15 atoms at and around the reacting bonds, with all the others held. Each is for r²SCAN+rVV10's own states, and needn't suit a method whose value is between others. DFT's are from central differences of 0.03 Å, which soften the turning of an X–H, so that a free H₂'s or HF's reads up to about 200i cm⁻¹. "}, "known_errors": ["This sort of step missed our check against measurements. Against 4 measured apparent activation energies, of silanes with silica's OH and of water with Al–CH₃, with zero-point terms added, r²SCAN+rVV10 was off by 0.27 eV on average (31% of their mean size), and too low in 2. On the same structures the error was 0.26 eV (30%) in HSE06-D3(BJ), 0.28 eV (33%) in rev-vdW-DF2, 0.48 eV (56%) in RPBE. Of 5 differences over 0.3 eV between those cases, r²SCAN+rVV10 had the right sign in 3, and was off by 0.45 eV (55%) on average. One reference was measured in supercritical CO₂, and one is our slope through two measured rates. No barrier of a metal precursor, or on a nitride, was checked. As a rough test of energies, one molecule's ligand exchanges in r²SCAN+rVV10 released this share of a whole cycle's measured heat, which includes the film's condensation: 72% for Al₂O₃. These checks, and any counts of repeated searches, are from calculations in our DFT code, another code. On our DFT code's structures for 81 cases, VASP's barriers and energies differed from that code's by a mean 0.016 eV in r²SCAN+rVV10 (1.4% of their mean size), by 0.009 eV or less in HSE06-D3(BJ) and RPBE (under 1%), and by 0.031 eV in rev-vdW-DF2 (3%). In the 38 quickest of 64 cases that were repeated whole, r²SCAN+rVV10's values differed by a median 0.013 eV (1%). But three of those searches ended with another path or site, and had values up to fourfold, or 1.5 eV, apart.", "In 97 random steps of this kind, searched with one potential, a second search with twice the tries found a path more than 0.1 eV lower, or one with no barrier, in 16, where barriers averaged 0.9 eV. Three slower ones hadn't ended, and neither search can find a mechanism that wasn't among its routes.", "In our DFT code, a finer k-mesh moved barriers and reaction energies by under 0.01 eV on average (under 1%), and by 0.17 eV at most.", "Energies are electronic ones, extrapolated to no smearing, with no zero-point, thermal or entropy terms and no spin–orbit coupling. They hold for this slab and coverage, and the slab's size wasn't varied for this case."], "doubts": ["Some of these results are doubtful; see the notes after them."], "reacting_bonds": {"site_and_mechanism": "at an OH bonded to one Si, with that group's own hydrogen", "bonds_to_form": ["H97–O112", "Ge101–O96"], "bonds_to_break": ["O96–H97", "Ge101–O112"]}, "outcome": "One saddle was found on the path.", "values": [{"quantity": "barrier, for a part of the step", "definition": "The energy of the saddle less that of the surface before the step. The path itself starts 0.03 eV above the latter, and no barrier between those two was calculated.", "eV": {"r²SCAN+rVV10": 0.97, "CCSD(T) on a cluster": 1.23, "HSE06-D3(BJ)": 1.14, "rev-vdW-DF2": 0.95, "RPBE": 0.88, "ωB97M-V on a cluster": 1.14, "r²SCAN+rVV10 on a finer k-mesh": 0.97}, "agreement": "The slab's 3 methods with dispersion span 0.19 eV, or 20% of r²SCAN+rVV10's value.", "zero_point_term_to_add_eV": {"r²SCAN+rVV10": -0.04}}, {"quantity": "reverse barrier, for a part of the step", "definition": "The energy of the saddle less that of intermediate 1. In RPBE, another of the path's saddles or minima gives a larger value, which is the one given.", "eV": {"r²SCAN+rVV10": 0.72, "CCSD(T) on a cluster": 0.85, "HSE06-D3(BJ)": 0.75, "rev-vdW-DF2": 0.62, "RPBE": 0.86, "ωB97M-V on a cluster": 0.83, "r²SCAN+rVV10 on a finer k-mesh": 0.72}, "agreement": "The slab's 3 methods with dispersion span 0.13 eV, or 18% of r²SCAN+rVV10's value.", "zero_point_term_to_add_eV": {"r²SCAN+rVV10": -0.08}}, {"quantity": "reaction energy", "definition": "The energy of the products apart less that of the surface before the step. It's negative where the step releases energy. The surface after was relaxed from this path's end, and may not be in its lowest form.", "eV": {"r²SCAN+rVV10": 0.71, "CCSD(T) on a cluster": 0.7, "HSE06-D3(BJ)": 0.71, "rev-vdW-DF2": 0.69, "RPBE": -0.08, "ωB97M-V on a cluster": 0.71, "r²SCAN+rVV10 on a finer k-mesh": 0.71}, "agreement": "The slab's 3 methods with dispersion agree on the sign, and span 0.02 eV, or 3% of r²SCAN+rVV10's value. RPBE, without dispersion, has the opposite sign to r²SCAN+rVV10.", "zero_point_term_to_add_eV": {"r²SCAN+rVV10": -0.03}}, {"quantity": "reaction energy before anything leaves", "definition": "The energy of the path's end less that of the surface before the step.", "eV": {"r²SCAN+rVV10": 0.48, "CCSD(T) on a cluster": 0.5, "HSE06-D3(BJ)": 0.49, "rev-vdW-DF2": 0.49, "RPBE": 0.02, "ωB97M-V on a cluster": 0.5, "r²SCAN+rVV10 on a finer k-mesh": 0.48}, "agreement": "The slab's 3 methods with dispersion agree on the sign, and span 0.01 eV, or 2% of r²SCAN+rVV10's value.", "zero_point_term_to_add_eV": {"r²SCAN+rVV10": -0.02}}, {"quantity": "desorption energy of what leaves", "definition": "The energy of the products apart less that of the path's end. It includes the surface's relaxation afterwards, and no barrier to it was searched for.", "eV": {"r²SCAN+rVV10": 0.23, "CCSD(T) on a cluster": 0.2, "HSE06-D3(BJ)": 0.22, "rev-vdW-DF2": 0.21, "RPBE": -0.11, "ωB97M-V on a cluster": 0.21, "r²SCAN+rVV10 on a finer k-mesh": 0.23}, "agreement": "The slab's 3 methods with dispersion agree on the sign, and span 0.02 eV, or 9% of r²SCAN+rVV10's value. RPBE, without dispersion, has the opposite sign to r²SCAN+rVV10.", "zero_point_term_to_add_eV": {"r²SCAN+rVV10": -0.02}}], "notes": ["Where two minima follow each other on the path, the saddle between them wasn't located. They can differ in conformation or in bonding.", "A separate search over sites and conformers found no product of this equation alone that lies more than 0.05 eV below this path's.", "No rate is given, since the barrier or the vibrations that were calculated don't support one.", "HSE06-D3(BJ)'s exact exchange is on VASP's coarser grid (PRECFOCK = Fast). "], "states": {"about": "All of these are r²SCAN+rVV10's, unless a key names another method. An atom's number is its place in the cell, and a bonded neighbour is any atom within about 1.3 times the sum of the covalent radii, which at a saddle can be a mere contact. Energies count from the surface before the step, with any arriving gas far away. An imaginary wavenumber is from DFT's curvature along a direction that the optimiser's model gave, so its size is roughly a lower limit. A slab's gap and edges are those of the whole thin slab at its k-points, surface states and underside included, so they aren't the material's own. Where a molecule has no bound empty level, its LUMO is a state of its box. The dipole is the whole cell's, and is positive where its positive end is on top. Bader's charges are from VASP's smooth valence density, in basins that critic2 found, and in tests lay up to 0.23 e from those of our DFT code (about 6% of Si's, and 10% of H's). ", "in_order": [{"state": "the surface before the step", "is": "a minimum", "energy_eV": 0.0, "lengths_Å": {"H97–O112": 4.84, "Ge101–O96": 4.41, "O96–H97": 0.97, "Ge101–O112": 1.74}, "bonded_neighbours_Å": {"O96": "H97 0.97, Si72 1.63", "H97": "O96 0.97", "Ge101": "O112 1.74, O120 1.75, O104 1.77, O100 1.78", "O112": "C111 1.45, Ge101 1.74"}, "bader_charges_e": {"O96": -1.49, "H97": 0.7, "Ge101": 2.45, "O112": -1.18}, "gap_eV": {"r²SCAN+rVV10": 5.67, "HSE06-D3(BJ)": 6.77}, "band_edges_from_the_vacuum_eV": {"r²SCAN+rVV10": {"highest_filled": -7.29, "lowest_empty": -1.62}, "HSE06-D3(BJ)": {"highest_filled": -8.15, "lowest_empty": -1.38}}, "dipole_e_Å": -0.22}, {"state": "the path's start", "is": "a minimum", "energy_eV": 0.03, "lengths_Å": {"H97–O112": 1.75, "Ge101–O96": 3.37, "O96–H97": 0.98, "Ge101–O112": 1.77}}, {"state": "the saddle", "is": "a saddle", "energy_eV": 0.97, "lengths_Å": {"H97–O112": 1.07, "Ge101–O96": 2.31, "O96–H97": 1.41, "Ge101–O112": 1.91}, "angles_deg": {"O96–H97–O112": 137, "Ge101–O112–H97": 90, "H97–O96–Ge101": 67, "O112–Ge101–O96": 66}, "imaginary_wavenumber_per_cm": 262, "bonded_neighbours_Å": {"O96": "Si72 1.62, Ge101 2.31", "H97": "O112 1.07", "Ge101": "O100 1.75, O120 1.75, O104 1.77, O112 1.91, O96 2.31", "O112": "H97 1.07, C111 1.47, Ge101 1.91"}, "bader_charges_e": {"O96": -1.48, "H97": 0.68, "Ge101": 2.45, "O112": -1.2}, "gap_eV": {"r²SCAN+rVV10": 5.06, "HSE06-D3(BJ)": 6.32}, "dipole_e_Å": 0.29}, {"state": "intermediate 1", "is": "a minimum", "energy_eV": 0.25, "lengths_Å": {"H97–O112": 0.98, "Ge101–O96": 1.83, "O96–H97": 2.69, "Ge101–O112": 2.18}, "bonded_neighbours_Å": {"O96": "Si72 1.63, Ge101 1.83", "H97": "O112 0.98", "Ge101": "O104 1.76, O120 1.77, O100 1.81, O96 1.83, O112 2.18", "O112": "H97 0.98, C111 1.45, Ge101 2.18"}, "bader_charges_e": {"O96": -1.46, "H97": 0.69, "Ge101": 2.49, "O112": -1.24}, "gap_eV": {"r²SCAN+rVV10": 5.55, "HSE06-D3(BJ)": 6.65}, "dipole_e_Å": 0.08}, {"state": "the path's end", "is": "a minimum", "energy_eV": 0.48, "lengths_Å": {"H97–O112": 0.96, "Ge101–O96": 1.79, "O96–H97": 5.41, "Ge101–O112": 4.86}, "bonded_neighbours_Å": {"O96": "Si72 1.64, Ge101 1.79", "H97": "O112 0.96", "Ge101": "O120 1.74, O104 1.74, O100 1.75, O96 1.79", "O112": "H97 0.96, C111 1.43"}, "bader_charges_e": {"O96": -1.46, "H97": 0.61, "Ge101": 2.47, "O112": -1.17}, "gap_eV": {"r²SCAN+rVV10": 4.81, "HSE06-D3(BJ)": 6.03}, "dipole_e_Å": -0.23}, {"state": "the surface after the step", "is": "a minimum", "lengths_Å": {"Ge101–O96": 1.79}, "bonded_neighbours_Å": {"O96": "Si72 1.64, Ge101 1.79", "Ge101": "O104 1.74, O120 1.74, O100 1.75, O96 1.79"}, "bader_charges_e": {"O96": -1.46, "Ge101": 2.47}, "gap_eV": {"r²SCAN+rVV10": 5.8, "HSE06-D3(BJ)": 6.96}, "band_edges_from_the_vacuum_eV": {"r²SCAN+rVV10": {"highest_filled": -7.47, "lowest_empty": -1.67}, "HSE06-D3(BJ)": {"highest_filled": -8.35, "lowest_empty": -1.4}}, "dipole_e_Å": -0.16}, {"state": "the leaving gas", "is": "a molecule of C₂H₆O", "lengths_Å": {"H97–O112": 0.96}, "bonded_neighbours_Å": {"H97": "O112 0.96", "O112": "H97 0.96, C111 1.43"}, "bader_charges_e": {"H97": 0.61, "O112": -1.18}, "homo_lumo_gap_eV": {"r²SCAN+rVV10": 6.29, "HSE06-D3(BJ)": 6.94}}]}, "structures": {"about": "Positions in Å of the reacting groups and the atoms that hold them, with the vacuum along +z. The slab is periodic in its plane, so two bonded atoms may be printed a cell apart. The minima and saddles are r²SCAN+rVV10's.", "the path's start": "Si72 8.19 6.55 14.75; O96 8.10 5.25 15.73; H97 8.46 5.43 16.63; O100 11.38 5.22 15.71; Ge101 11.01 4.69 17.33; O104 12.34 5.02 18.41; C110 10.17 7.84 18.28; C111 9.68 6.57 18.93; O112 9.56 5.48 17.98; H113 10.20 8.64 19.02; H114 9.51 8.14 17.47; H115 11.18 7.71 17.88; H116 10.34 6.26 19.75; H117 8.67 6.70 19.33; O120 10.56 3.01 17.14", "the saddle": "Si72 8.26 6.45 14.75; O96 8.44 5.20 15.75; H97 8.22 5.59 17.10; O100 11.22 5.33 15.72; Ge101 10.27 4.83 17.11; O104 11.30 5.29 18.48; C110 9.30 7.93 18.12; C111 8.79 6.72 18.87; O112 8.75 5.52 18.03; H113 9.29 8.80 18.79; H114 8.68 8.16 17.26; H115 10.34 7.79 17.80; H116 9.43 6.46 19.71; H117 7.76 6.86 19.21; O120 10.07 3.10 17.03", "the path's end": "Si72 8.28 6.47 14.72; O96 8.46 5.13 15.65; H97 5.99 2.34 19.57; O100 11.23 5.39 15.88; Ge101 9.83 4.79 16.75; O104 9.52 5.50 18.31; C110 5.96 4.77 18.95; C111 6.64 4.10 20.12; O112 6.81 2.70 19.93; H113 5.84 5.84 19.12; H114 4.96 4.35 18.78; H115 6.53 4.63 18.03; H116 7.65 4.50 20.26; H117 6.08 4.29 21.05; O120 10.12 3.09 16.97"}, "notes_on_the_results": {"doubts": ["Ge101–O112 parted between intermediate 1 and the path's end, where no saddle was located, so the saddles given are those of other parts of the step."]}, "run_times": ["search for the lowest product with the learned potential PET-MAD and D3(BJ), 2 runs (125 to 134 atoms): 618 to 1,055 s each on 16 vCPUs (AMD EPYC).", "first guesses at the step's saddles with the learned potential PET-MAD and D3(BJ), 2 runs (125 to 134 atoms): 783 to 1,328 s each on 16 vCPUs (AMD EPYC).", "relaxations with a learned potential, and not DFT, 2 runs (116 to 125 atoms): 28 to 57 s each on one shared H100.", "checks of the proposed structures with the learned potential PET-MAD and D3(BJ), 3 runs (125 to 134 atoms): 72 to 184 s each on 8 vCPUs (AMD EPYC, Intel Xeon).", "search for the step's paths with the learned potential PET-MAD and D3(BJ) (125 atoms): 3,594 s on 16 vCPUs (Intel Xeon).", "searches for saddles and their ends with a learned potential, and not DFT, 3 runs (125 atoms): 29 to 175 s each on one shared H100.", "single points of a molecule or a capped cluster in HSE06-D3(BJ), ωB97M-V, r²SCAN+rVV10, in a triple-zeta basis, in PySCF, 6 runs (9 to 21 atoms): 29 to 192 s each on 8 vCPUs (AMD EPYC, Intel Xeon).", "CCSD(T) of a molecule or a capped cluster in a triple-zeta basis, with MP2 in a quadruple-zeta one, in PySCF, 5 runs (12 to 21 atoms): 188 to 1,604 s each on 16 vCPUs (AMD EPYC, Intel Xeon).", "CCSD(T) of a molecule or a capped cluster in a triple-zeta basis, with MP2 in a quadruple-zeta one, in PySCF (9 atoms): 27 s on 8 vCPUs (Intel Xeon)."]}